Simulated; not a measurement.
{"material": "amorphous Al₆₁Y₃₉ oxide", "family": "amorphous high-κ oxides", "design": {"base": "Al", "second": "Y", "second_percent": 39, "third": null, "third_percent": 0, "fourth": null, "fourth_percent": 0, "nitrogen": 0}, "nominal_atomic_percent": {"Al": 24.4, "O": 60.0, "Y": 15.6}, "method": "One cell of this glass, which learned potentials quenched from the melt and DFT then relaxed. One cell's values scatter about the glass's. Springs kept the hot anions from pairing. So fast a quench leaves more disorder than a real glass has, and the composition may really crystallise or unmix. VASP then calculated the cells in r²SCAN+rVV10 at one k-point, without spin. A cell counts as relaxed if no force is over 0.15 eV/Å. A learned potential proposes how the ions follow a strain or a field, and directions in which it slides are pinned. That can leave one cell's modulus a fifth too high. The moduli are Voigt's averages, an upper bound. Neighbours are counted within 1.32 times the cation's usual distance to its three nearest anions, and their means are over the cations. The mean bond length averages each kind of bond's median. The formation energy is from the elements' crystals and molecules, whose runs had their own cutoff and k-meshes, with no correction. The electrons' responses are plain r²SCAN's. The spectrum is of independent electrons on a finer mesh, with the empty bands raised by HSE06's shift. Tauc's line is fitted where α is 30,000 to 200,000 per cm, and no gap is given where it ends well below the cells' lowest transitions. The index is at 633 nm, from ε∞ in a finite field, with that spectrum's dispersion.", "check_against_measurements": {"summary": "Against measurements on dense films and bulk glasses of oxides and oxynitrides, this method's mean error, and its root-mean-square error in a change, were: density 1% low and 5% (45 cases); Young's modulus 18% low and 21% (29 cases); index 1% high and 3% (34 cases); dielectric constant κ 3% low and 37% (76 cases); Tauc gap 13% low and 23% (31 cases, and 1 with no value). Over amorphous materials of all sorts, they were 1% high and 2% for 50 bond lengths, and 1% high and 13% for 53 coordination numbers. No formation energy or thermal conductivity was compared.", "properties": {"density": {"bar": "met", "least_change_taken_as_resolved": "12%"}, "Young's modulus": {"bar": "missed, with an error in a change of 21% (23% among films), against a bar of 11% and 64% for predicting no change", "least_change_taken_as_resolved": "26%"}, "refractive index": {"bar": "missed, with an error in a change of 4.1% among films, against a bar of 3.5% and 19% for predicting no change", "least_change_taken_as_resolved": "7%"}, "dielectric constant κ": {"bar": "missed, with an error in a change of 37% (45% among films), against a bar of 15% and 90% for predicting no change", "least_change_taken_as_resolved": "57%"}, "Tauc gap": {"bar": "missed, with an error in a change of 23%, against a bar of 9% and 39% for predicting no change", "least_change_taken_as_resolved": "26%"}, "mean bond length": {"bar": "missed, with an error in a change of 2.7% among films, against a bar of 2% and 22% for predicting no change", "least_change_taken_as_resolved": "4%"}, "mean coordination number": {"bar": "missed, with an error in a change of 13% (15% among films), against a bar of 10% and 69% for predicting no change", "least_change_taken_as_resolved": "17%"}}}, "atoms_in_the_cell": {"Al": 24, "O": 60, "Y": 16}, "density_g_per_cm3": 4.008, "youngs_modulus_gpa": 131.637, "mean_coordination": 5.2, "mean_bond_length_angstrom": 2.051, "formation_energy_ev_per_atom": -3.498, "bulk_modulus_gpa": 102.333, "shear_modulus_gpa": 51.197, "failures": [], "structure_from_the_learned_potential": {"cubic_cell_side_angstrom": 10.806, "positions_angstrom": {"Al": [[10.383, 5.411, 0.67], [3.921, 5.495, 8.286], [6.921, 3.042, 9.044], [6.064, 9.62, 1.702], [7.7, 3.474, 6.174], [1.424, 8.181, 8.858], [8.57, 6.415, 5.186], [4.205, 9.42, 8.03], [5.514, 1.328, 6.679], [10.2, 10.422, 9.474], [1.856, 6.888, 0.808], [0.055, 2.968, 2.712], [5.639, 1.655, 1.532], [8.42, 0.408, 6.747], [1.303, 1.128, 0.554], [2.483, 4.091, 4.68], [3.515, 9.431, 0.037], [3.395, 8.533, 2.999], [4.764, 4.378, 10.507], [5.262, 2.24, 4.129], [9.386, 2.358, 10.722], [6.263, 7.09, 7.201], [1.689, 0.26, 7.5], [0.549, 5.947, 6.813]], "O": [[1.346, 5.373, 0.136], [1.061, 7.389, 5.64], [4.277, 1.386, 2.683], [10.064, 2.33, 4.134], [2.83, 8.378, 7.862], [6.686, 0.029, 6.938], [4.813, 9.644, 9.649], [6.924, 9.989, 3.149], [4.794, 2.558, 0.302], [10.015, 3.968, 10.331], [8.781, 2.09, 6.469], [8.93, 6.319, 0.121], [2.282, 8.172, 10.486], [5.595, 2.047, 8.311], [7.249, 7.127, 8.634], [4.652, 8.027, 4.118], [0.994, 0.09, 5.905], [9.0, 10.597, 8.246], [4.24, 3.697, 3.887], [2.994, 5.77, 4.543], [2.261, 2.495, 5.337], [10.016, 9.888, 2.844], [6.223, 2.646, 5.642], [5.236, 8.574, 6.931], [6.536, 4.279, 10.258], [10.61, 1.05, 10.441], [2.61, 0.098, 0.022], [4.659, 6.121, 9.772], [0.807, 4.73, 5.381], [8.733, 10.271, 5.296], [4.307, 9.237, 1.625], [1.5, 1.904, 8.105], [2.029, 2.608, 10.766], [6.657, 2.323, 2.868], [7.141, 7.328, 5.666], [0.288, 6.925, 8.567], [4.715, 0.761, 5.148], [3.517, 0.189, 7.607], [10.661, 4.362, 7.68], [2.145, 9.379, 3.825], [2.802, 7.055, 2.267], [0.862, 9.889, 8.656], [2.326, 5.631, 7.545], [9.5, 7.217, 3.895], [1.252, 1.558, 2.27], [6.742, 5.786, 2.208], [10.124, 4.663, 2.295], [9.31, 2.311, 1.681], [8.06, 4.686, 4.897], [6.316, 0.279, 0.761], [4.947, 5.958, 6.955], [0.241, 7.08, 1.532], [3.696, 3.912, 9.093], [6.966, 8.524, 0.717], [7.591, 4.12, 7.796], [4.159, 4.906, 1.264], [9.565, 6.39, 6.579], [9.23, 9.532, 10.601], [1.57, 4.013, 3.072], [7.953, 1.845, 9.85]], "Y": [[6.675, 6.503, 10.745], [8.015, 4.176, 2.733], [0.18, 2.722, 6.189], [4.725, 5.812, 3.122], [9.189, 8.257, 1.617], [6.414, 9.356, 5.146], [3.625, 1.682, 9.368], [3.295, 7.306, 5.973], [10.726, 9.168, 4.833], [8.728, 0.699, 3.29], [0.775, 6.136, 3.633], [3.084, 3.13, 1.814], [7.272, 10.211, 9.742], [2.563, 0.688, 4.228], [1.332, 4.028, 9.184], [9.088, 5.715, 8.621]]}}, "structure_relaxed_by_dft": {"cubic_cell_side_angstrom": 10.788, "positions_angstrom": {"Al": [[10.366, 5.403, 0.68], [3.913, 5.473, 8.248], [6.91, 3.037, 9.021], [6.051, 9.608, 1.693], [7.674, 3.468, 6.158], [1.426, 8.165, 8.847], [8.552, 6.4, 5.172], [4.208, 9.413, 8.006], [5.478, 1.317, 6.668], [10.182, 10.398, 9.463], [1.849, 6.879, 0.815], [0.058, 2.954, 2.712], [5.628, 1.654, 1.517], [8.389, 0.407, 6.745], [1.302, 1.125, 0.55], [2.496, 4.078, 4.687], [3.511, 9.418, 0.034], [3.39, 8.527, 2.997], [4.759, 4.373, 10.479], [5.251, 2.222, 4.114], [9.371, 2.35, 10.7], [6.251, 7.079, 7.184], [1.682, 0.257, 7.486], [0.547, 5.937, 6.8]], "O": [[1.357, 5.346, 0.172], [1.055, 7.378, 5.635], [4.265, 1.388, 2.666], [10.065, 2.309, 4.138], [2.825, 8.38, 7.846], [6.659, 0.028, 6.947], [4.808, 9.637, 9.627], [6.937, 9.953, 3.129], [4.78, 2.567, 0.297], [9.997, 3.966, 10.322], [8.757, 2.087, 6.466], [8.903, 6.299, 0.13], [2.276, 8.161, 10.474], [5.578, 2.054, 8.292], [7.234, 7.139, 8.624], [4.649, 8.025, 4.114], [0.97, 0.102, 5.897], [8.987, 10.56, 8.227], [4.238, 3.687, 3.883], [2.998, 5.76, 4.535], [2.289, 2.49, 5.37], [10.005, 9.863, 2.847], [6.202, 2.631, 5.629], [5.232, 8.557, 6.914], [6.532, 4.266, 10.245], [10.591, 1.048, 10.421], [2.605, 0.099, 0.014], [4.653, 6.109, 9.729], [0.814, 4.721, 5.375], [8.7, 10.26, 5.287], [4.297, 9.228, 1.621], [1.492, 1.896, 8.101], [2.025, 2.606, 10.747], [6.645, 2.317, 2.859], [7.124, 7.308, 5.648], [0.298, 6.897, 8.576], [4.719, 0.733, 5.118], [3.518, 0.197, 7.567], [10.636, 4.354, 7.664], [2.143, 9.366, 3.84], [2.787, 7.051, 2.277], [0.862, 9.871, 8.64], [2.321, 5.629, 7.518], [9.483, 7.198, 3.885], [1.251, 1.554, 2.265], [6.761, 5.813, 2.223], [10.117, 4.65, 2.302], [9.296, 2.307, 1.679], [8.048, 4.67, 4.879], [6.308, 0.28, 0.748], [4.942, 5.942, 6.925], [0.229, 7.068, 1.526], [3.68, 3.908, 9.074], [6.944, 8.508, 0.705], [7.571, 4.127, 7.777], [4.195, 4.926, 1.265], [9.548, 6.393, 6.566], [9.223, 9.497, 10.591], [1.569, 3.99, 3.088], [7.943, 1.843, 9.822]], "Y": [[6.65, 6.49, 10.73], [8.005, 4.17, 2.712], [0.183, 2.709, 6.187], [4.745, 5.812, 3.143], [9.141, 8.227, 1.638], [6.401, 9.344, 5.128], [3.608, 1.683, 9.343], [3.285, 7.306, 5.952], [10.692, 9.15, 4.834], [8.719, 0.695, 3.283], [0.781, 6.121, 3.631], [3.079, 3.157, 1.802], [7.257, 10.158, 9.709], [2.535, 0.7, 4.211], [1.32, 4.03, 9.174], [9.071, 5.722, 8.612]]}}, "run_times": ["melt and quench on the learned potential PET-MAD-S 1.6 (with VASP's single points, to correct its pressure), 6 runs (100 atoms): 3,763 to 6,530 s each on 4 vCPUs (AMD EPYC, Intel Xeon).", "r²SCAN+rVV10 relaxation in VASP, 6 runs (100 atoms): 234 to 1,142 s each on 16 vCPUs (AMD EPYC, Intel Xeon).", "r²SCAN response to a field in VASP, 4 runs (100 atoms): 1,456 to 3,495 s each on 16 vCPUs (AMD EPYC).", "r²SCAN+rVV10 force constants in VASP, 4 runs (100 atoms): 357 to 605 s each on 16 vCPUs (AMD EPYC, Intel Xeon).", "r²SCAN+rVV10 elastic constants in VASP, 6 runs (100 atoms): 627 to 1,098 s each on 16 vCPUs (AMD EPYC, Intel Xeon).", "HSE06 levels in VASP, 4 runs (100 atoms): 202 to 287 s each on 16 vCPUs (AMD EPYC).", "r²SCAN optical spectrum in VASP, 4 runs (100 atoms): 446 to 1,291 s each on 16 vCPUs (AMD EPYC)."]}